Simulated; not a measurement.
{"formula": "Sc3Si", "space_group": "P4_2/n", "property": "surface energy and work function", "of": {"face": "(0 0 1)", "termination": "Sc (out of ScSi), with Si (out of ScSi) at 0.37 Å and 2 Sc at 1.42 Å beneath it as cut"}, "method": {"name": "r²SCAN on a slab", "program": "dft", "known_error": "In our r²SCAN tests on four faces of Fe and Ni, work functions were 0.25 to 1.0 eV too low, and Fe's mean surface energy matched measurement; other magnets' are untested."}, "notes": ["The slab was started in the crystal's magnetic order, and no other was tried at the face.", "The surface stress is rough: in our test on one face of a metal, it went from 0.8 to 1.9 N/m with the mesh and the thickness.", "The cut isn't flat, but goes round some atoms.", "The cut breaks 29.4 Sc–Sc (3.10 to 3.66 Å) and 13.1 Sc–Si (2.78 to 2.92 Å) bonds per nm², for the two new faces together.", "The slab is bare and stoichiometric. A learned potential (PET-OMat) chose its cut and starting positions, from which r²SCAN relaxed it. A reconstruction may have been missed, and no other thickness was tried."], "caution": "Some of these results are doubtful; see the notes after them.", "values": {"surface_energy_J_per_m2": 1.39, "work_function_eV": 3.57, "tensile_surface_stress_averaged_over_directions_N_per_m": 0.5, "outer_atoms_move_out_from_slab_middle_A": {"Sc": -0.26}}, "structure": {"origin_choice": 2, "cell": {"a": 11.06, "c": 5.64}, "sites": [["Sc", "8g", 0.034, 0.5834, 0.2279], ["Sc", "8g", 0.1114, 0.2106, 0.0313], ["Sc", "8g", 0.1344, 0.6651, 0.7147], ["Si", "8g", 0.0484, 0.2006, 0.5341]], "relaxed_in": "r²SCAN", "starting_structure": "a calculated one from the Alexandria database", "slab": {"atoms": 64, "thickness_A": 11.3, "surface_cell": {"a": 11.06, "b": 11.06, "gamma": 90.0}}}, "ground_state": {"method": "r²SCAN", "program": "dft", "energy_above_hull_meV_per_atom": 36, "magnetic_order": "ferromagnetic", "kind_of_order_is_decided_in_this_method": false}, "notes_on_the_results": {"notes": ["Another cut of this face, which the learned potential puts about as low or lower, wasn't calculated to the end or failed a check.", "The remaining notes are on the crystal's structure and ground state.", "The magnetic order is undecided, since the lowest states are too close to rank with confidence. DFT often gives a metal weak moments that the real one lacks, so this one's may not be real."]}, "run_times": {"this_property": ["The learned potential PET-OMat, first guess at the structure, which DFT may not use (32 atoms): 11 s on 4 vCPUs (AMD EPYC).", "The learned potential PET-OMat, screening and relaxations of candidate slabs, 4 runs (at most 96 atoms): from 46 s (1 face) to 3.5 min (12 faces) on 16 vCPUs, summing to 7.0 min.", "r²SCAN relaxation in a fixed cell (64 atoms, 21 k-points, spin-polarised, cell with vacuum, 5 steps): 15 s on one H100 GPU.", "r²SCAN relaxation in a fixed cell, 3 runs (spin-polarised, cell with vacuum): from 5.7 min (32 atoms, 28 k-points, 6 steps) to 11 min (64 atoms, 16 k-points, 8 steps) on 16 vCPUs, summing to 22 min.", "r²SCAN single point, 7 runs (spin-polarised): from 2.6 min (32 atoms, 300 k-points) to 10 min (64 atoms, 25 k-points, cell with vacuum) on 16 vCPUs, summing to 42 min.", "Together these used 19 vCPU-hours and 15 s of an H100.", "These runs were for 4 cuts of its faces together."]}}